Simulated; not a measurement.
{"formula": "Rb2PtP2", "space_group": "Cmcm", "property": "band gap", "method": {"name": "HSE06, without phonons or spin–orbit coupling, but for the values that name the coupling", "program": "dft", "known_error": "In our tests on nine compounds of Pd, Pt or Ir without moments, none an oxide, fluoride or chloride, HSE06 missed the measured gap by 0.3 eV on average, either way."}, "notes": ["HSE06's band edges were sought on its k-mesh, at points where the ground state's bands lie at or near their edges, and where its own levels pointed to a narrower gap. So a place that symmetry doesn't fix is usually taken from those bands, and is only rough.", "The change that spin–orbit coupling makes to the gap is from HSE06 made self-consistent with it.", "Coordinates of k are in the reciprocal axes of the conventional cell."], "values": {"band_gap_eV": 1.42, "gap_type": "indirect", "valence_top_at": "Γ", "conduction_bottom_at": "near k = (0.56, 0, 0.28)", "least_direct_gap_eV": 1.54, "least_direct_gap_at": "zone-boundary point k = (0.5, 0.5, 0)", "band_gap_with_spin_orbit_eV": 1.41, "least_direct_gap_with_spin_orbit_eV": 1.53}, "structure": {"cell": {"a": 6.459, "b": 14.325, "c": 6.082}, "sites": [["Rb", "4c", 0, 0.2105, 0.25], ["Rb", "4c", 0, 0.5814, 0.25], ["Pt", "4a", 0, 0, 0], ["P", "8g", 0.169, 0.8948, 0.25]], "relaxed_in": "r²SCAN+rVV10", "starting_structure": "a calculated one from the Materials Project"}, "ground_state": {"method": "r²SCAN+rVV10", "program": "dft", "energy_above_hull_meV_per_atom": 0, "band_gap_eV": 0.78, "band_gap_with_spin_orbit_eV": 0.78, "magnetic_order": "none"}, "run_times": {"this_property": ["HSE06 single point with band energies, 2 runs (10 atoms): 13 s (3×3×3 k-mesh, bands at 2 k-points) and 20 s (75 k-points, bands at 5 k-points) on 16 vCPUs (AMD EPYC).", "HSE06+SOC single point with band energies (10 atoms, 3×3×3 k-mesh, bands at 2 k-points): 71 s on 16 vCPUs (AMD EPYC).", "Together these used 28 vCPU-minutes."]}}